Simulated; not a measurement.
{"formula": "Cu2TiS3", "space_group": "C2/m", "property": "band gap under pressure", "method": {"name": "r²SCAN, from cells of slightly less and more volume with the shape and atoms relaxed, at 0 K", "program": "dft", "known_error": "In our tests of r²SCAN on nine mostly stiff crystals without moments, the gap's dE/d ln V was on average 1.0 eV from the measured one and its dE/dP 7 meV per GPa, though a soft crystal's error per GPa can be many times that."}, "notes": ["The remaining notes are on the crystal's structure and ground state.", "r²SCAN puts Cu's and Ag's filled d levels too high, so such a compound's gap is typically 0.6 to 1.1 eV too narrow, and can close."], "caution": "Some of these results are doubtful; see the notes after them.", "structure": {"cell": {"a": 17.871, "b": 3.605, "c": 6.39, "beta": 93.38}, "sites": [["Cu", "4i", 0.0383, 0, 0.1761], ["Cu", "4i", 0.2952, 0, 0.5455], ["Ti", "4i", 0.3513, 0, 0.946], ["S", "4i", 0.0917, 0, 0.8541], ["S", "4i", 0.2424, 0, 0.2132], ["S", "4i", 0.4179, 0, 0.6464]], "relaxed_in": "r²SCAN", "starting_structure": "a calculated one from the Alexandria database"}, "values": {"gap_slope_with_pressure_meV_per_GPa": -16.5, "gap_slope_with_log_volume_eV": 0.98, "least_direct_gap_slope_with_log_volume_eV": 0.68, "hydrostatic_bulk_modulus_GPa": 59.3}, "ground_state": {"method": "r²SCAN", "program": "dft", "energy_above_hull_meV_per_atom": 20, "band_gap_eV": 0.41, "magnetic_order": "none"}, "notes_on_the_results": {"notes": ["With 2% less and more volume (steps of 0.02 in ln V), and the shape and atoms relaxed, the pressure changes by +1.27 and −1.10 GPa, which is a bulk modulus of 59.3 GPa. Each 1% of volume changes a by 0.27%, b by 0.22% and c by 0.53%, and the angles too.", "The r²SCAN gap changes by −20 meV when squeezed and by +19 meV when stretched, so dE/d ln V is 0.98 eV and dE/dP is −16.5 meV per GPa.", "The least direct gap changes by −12 meV when squeezed and by +15 meV when stretched, so its dE/d ln V is 0.68 eV and its dE/dP is −11.5 meV per GPa.", "A slope of under 1 eV in the volume is within the method's error, so even its sign is unsure."]}, "run_times": {"this_property": ["r²SCAN relaxation in a fixed cell, 7 runs (12 atoms, 200 k-points): from 7 s (3 steps) to 22 s (5 steps) on 16 vCPUs (AMD EPYC), summing to 1.9 min.", "r²SCAN single point with band energies, 3 runs (12 atoms, 135 k-points): from 10 s (bands at 75 k-points) to 10 s (bands at 76 k-points) on 16 vCPUs (AMD EPYC), summing to 30 s.", "Together these used 38 vCPU-minutes."]}}